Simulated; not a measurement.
{"step": "Mo(NH)F6* → MoF6* + NH*", "face": "β-Mo₂N(001)", "about": "Part of a network of reactions for the thermal atomic layer deposition of Mo2N on itself. The slab was cut from the crystal at rev-vdW-DF2's lattice (a = 4.244, c = 7.987 Å), and is 10.3 Å thick, with its lowest 67% of atoms held and Mo and N outermost. In rev-vdW-DF2 it had the lowest surface energy of 12 endings with the film's own formula, of 8 low-index faces that aren't polar, each in its smallest cell. In rev-vdW-DF2's tests of this slab with Cl, CO and an adatom, a finer k-mesh than the energies' moved an energy of adsorption by up to 0.03 eV (1.3%), a wider cell (where the site was the same) by 0.01 eV (0.4%), and more held layers by 0.01 eV (0.6%), where the percentages are of those energies' mean size. In rev-vdW-DF2 3.5% of the bulk crystal's phonon modes are imaginary, down to 125i cm⁻¹, so it may distort, though this slab didn't. By that functional's static energies this ending would take up more N wherever the film is stable, so a lone fragment here binds to a face that would probably be partly covered. Vibrations are taken on a rigid slab, so by the reduced mass the stretch of a bond to one of its N, other than H's, can be a quarter or more too low. The film is taken to be this form of the crystal, though it may grow in another, or be amorphous.", "method": "Plane-wave PAW DFT in our DFT code. rev-vdW-DF2 made the structures and vibrations, from starts that learned potentials proposed, and r²SCAN+rVV10, optB88-vdW and RPBE are single points on those structures. optB88-vdW is close kin to rev-vdW-DF2, so their agreement shows little, and RPBE has no dispersion, so it binds large fragments too weakly. A star marks what is adsorbed. Each fragment is alone in its cell on a clean face, where a film that grows is crowded and rough. Energies are electronic, with no zero-point energy unless they say so. The slab is Mo72N36, with its lowest 72 atoms held, in a cell of 1.08 nm² by 27.5 Å, with a dipole correction. Its k-mesh is 2×2 shifted for structures and 3×3 shifted for energies, which are extrapolated from a Gaussian smearing of 0.2 eV. Each energy had a search for lower electronic states. rev-vdW-DF2's also tested for a magnet, and the other methods have spin only where it found one. Wavenumbers are with the slab held still, so by the reduced mass the stretch of a bond to one of its atoms is too low, by up to about half where that atom is much the lighter. Reactants and products are each at their lowest found, and apart, from runs that aren't among those timed here. For a metal complex that any cycle doses, a whole silane, H2, O2, O3 and N2O, that is only among the forms in which it lands from the gas. Atoms count as bonded within 1.22 times the sum of their covalent radii plus 0.1 Å, and hollows of different stacking aren't told apart.", "search": "The learned potential PET-MAD began 18 scans and 40 guesses with the bonds half made, and refined the lowest, which it also tried at 24 other places. Another learned potential climbed from 32 copies of the lowest tops. DFT tried 1 of the lowest paths, and a lower one may exist. Moves between sites and conformers are taken to be faster than the step. One calculator jumped between all these structures, which is the likely cause of any warning on its trajectory's energy.", "known_errors": ["Against 15 barriers of small molecules on Ru, Rh, Ir and NiAl, derived from measurements (three are those of functionals that match molecular beams, one of them RPBE), the mean absolute error was 0.41 eV (46% of the mean size) in rev-vdW-DF2, 0.50 (55%) in r²SCAN+rVV10, 0.35 (39%) in optB88-vdW and 0.16 (18%) in RPBE. On average rev-vdW-DF2 put the 7 from the gas 0.56 eV (77%) too low, the 5 splittings on the surface 0.29 eV (31%) too low and the 3 recombinations 0.28 eV (22%) too high. In rev-vdW-DF2, 29 differences between them of over 0.2 eV (0.87 on average) were 58% off, and 86% had the right sign. So rev-vdW-DF2 missed our pass mark (0.2 eV and 25%, with differences under 50% off and 85% right in sign). RPBE met it. Trends between faces are barely tested. No measured case had a halogen, a precursor or a large ligand, or was on Mo or a silicide.", "In all 26 whole reactions that were checked against tabulated enthalpies (of metal halides, carbonyls and RuO₄), all four methods put the way from the gaseous precursor to the film too far uphill, by a mean 1.6 to 1.9 eV a molecule (47% to 57% of the mean size). Their spread doesn't show this error, and how it's shared among the steps is unknown.", "A random 162 steps were searched again on PET-MAD alone, about three times as hard and from another seed. In rev-vdW-DF2 its top was over 0.1 eV lower (about 14% of a typical barrier) in 24, and that much higher in 11. Only 10 of the lower ones were converged saddles that lead to the products, and those were at most 0.5 eV lower.", "As a test of the program alone, VASP made r²SCAN+rVV10 single points on the same structures for 1099 steps of smaller fragments without spin. Its barriers differed from our DFT code's by a mean 0.004 eV (0.6% of their mean size), and by at most 0.03."], "outcome": "The top is a saddle that was converged on DFT's forces, with a negative curvature along its mode. DFT relaxations from its two sides gave the structures before and after it. Those could stop at 0.05 eV/Å, so either may be a shelf and no true minimum.", "top_above_the_reactants_eV": {"rev-vdW-DF2": 0.36, "r²SCAN+rVV10": 0.55, "optB88-vdW": 0.47, "RPBE": 0.97, "range": "0.61 eV, 104% of their mean size (0.19 eV without RPBE)"}, "reaction_energy_eV": {"rev-vdW-DF2": -1.09, "r²SCAN+rVV10": -1.22, "optB88-vdW": -1.04, "RPBE": -0.87, "range": "0.35 eV, 33% of their mean size (0.18 eV without RPBE)", "signs": "agree"}, "rates": {"about": "By transition-state theory, at kT/h over the highest in free energy of the top and the two sides, with no tunnelling, diffusion or count of equivalent paths. Where two fragments meet, a constant is per site, and is to be multiplied by both coverages. The adsorbate's atoms vibrate harmonically on a rigid slab, with imaginary modes and those under 50 cm⁻¹ raised to that, which understates the entropy of what is loosely bound.", "°C": [200, 300, 400], "forward": {"rev-vdW-DF2_zero_point_change_to_the_top_eV": -0.01, "rev-vdW-DF2_prefactor_over_the_top_at_300_°C_per_s": "7.5e+11", "log10_rate_constant_per_s": {"rev-vdW-DF2": [8.1, 8.7, 9.2], "r²SCAN+rVV10": [6.1, 7.1, 7.8], "optB88-vdW": [6.9, 7.8, 8.4], "RPBE": [1.6, 3.4, 4.6], "range": [6.5, 5.3, 4.6], "range_without_RPBE": [2.0, 1.6, 1.4]}}, "backward": {"rev-vdW-DF2_zero_point_change_to_the_top_eV": 0.01, "rev-vdW-DF2_prefactor_over_the_top_at_300_°C_per_s": "6.3e+11", "log10_rate_constant_per_s": {"rev-vdW-DF2": [-3.8, -1.1, 0.8], "r²SCAN+rVV10": [-7.2, -3.9, -1.5], "optB88-vdW": [-4.5, -1.6, 0.3], "RPBE": [-8.0, -4.5, -2.1], "range": [4.2, 3.4, 2.9], "range_without_RPBE": [3.4, 2.8, 2.3]}}}, "in_rev-vdW-DF2": {"apart": {"Mo(NH)F6*": "F to 1 Mo (×3); N to 1 Mo", "MoF6*": "Mo to 4 Mo; F to 1 Mo (×4)", "NH*": "N to 4 Mo"}, "along_the_path": {"before": {"eV_against_the_top_on_the_structures_mesh": -0.02, "parting_Mo1–N8_Å": 2.11, "bonded": "Mo to 4 Mo and 1 N; F to 1 Mo (×4); N to 2 Mo"}, "top": {"eV_against_the_top_on_the_structures_mesh": 0.0, "parting_Mo1–N8_Å": 2.23, "bonded": "Mo to 4 Mo and 1 N; F to 1 Mo (×4); N to 2 Mo"}, "after": {"eV_against_the_top_on_the_structures_mesh": -1.07, "parting_Mo1–N8_Å": 3.46, "bonded": "Mo to 4 Mo and 1 N; F to 1 Mo (×4); N to 4 Mo"}}, "at_the_top": {"bonds_to_the_slab_Å": {"Mo1–N(s)": [2.21], "Mo1–Mo(s)": [2.81, 3.02, 3.42, 3.46], "F3–Mo(s)": [2.07], "F4–Mo(s)": [2.18], "F5–Mo(s)": [2.02], "F6–Mo(s)": [2.13], "N8–Mo(s)": [2.09, 2.1]}, "own_bonds_Å": {"Mo1–F2": 1.92, "Mo1–F3": 2.21, "Mo1–F4": 2.06, "Mo1–F5": 2.17, "Mo1–F6": 2.12, "Mo1–F7": 1.87, "Mo1–N8": 2.23, "N8–H9": 1.03}, "bader_charge_e": -2.17, "bader_charges_e": {"Mo1": 2.4, "F2": -0.58, "F3": -0.67, "F4": -0.65, "F5": -0.66, "F6": -0.66, "F7": -0.54, "N8": -1.24, "H9": 0.43}, "work_function_eV": {"clean": 4.15, "with_it": 5.61}, "d_band_centre_of_the_bonded_atoms_when_clean_eV": -0.3, "largest_move_of_a_slab_atom_Å": 0.21, "wavenumbers_cm-1": "69i 91 94 112 142 165 167 201 224 238 265 278 303 307 333 348 376 407 434 469 483 507 563 634 787 865 3256", "structure_Å": "Mo1 0.00 0.00 2.01; F2 0.43 -1.33 3.34; F3 1.20 1.84 1.79; F4 -1.85 -0.91 2.03; F5 -1.43 1.57 1.58; F6 2.05 -0.43 1.71; F7 -0.43 0.89 3.60; N8 0.17 -1.96 0.96; H9 0.22 -2.48 1.85; Mo(s) 1.65 -1.09 -0.27; Mo(s) -1.45 1.94 -0.41; N(s) 0.17 0.53 -0.13; Mo(s) -1.43 -1.16 -0.10; Mo(s) 1.62 2.07 -0.23"}}, "notes": ["MoF6* is taken as it lands from the gas, with no full bond from its Mo to the slab. A form with one may be much lower, and may be the one in which it lands on another face."], "doubts": ["Some of these results are doubtful; see the notes after them."], "notes_on_the_results": {"doubts": ["Mo(NH)F6* has a moment in r²SCAN+rVV10 that differs from rev-vdW-DF2's by over 2 μB, so that energy may include the slab's own magnetism.", "MoF6* has a moment in r²SCAN+rVV10 that differs from rev-vdW-DF2's by over 2 μB, so that energy may include the slab's own magnetism."]}, "run_times": ["a search for a fragment's poses with the learned potential PET-MAD (117 atoms): 1,804 s on 16 vCPUs (Intel Xeon).", "a search for a step's saddles with the learned potential PET-MAD (117 atoms): 2,361 s on 16 vCPUs (Intel Xeon).", "rev-vdW-DF2 search for a saddle and its ends in our DFT code, with the learned potential PET-MAD choosing the steps (117 atoms): 4,956 s on 16 vCPUs (Intel Xeon).", "rev-vdW-DF2 relaxation of a slab in our DFT code (108 atoms): 56 s on 16 vCPUs (AMD EPYC).", "rev-vdW-DF2 single point on a slab in our DFT code, with a search for lower electronic states, 2 runs (108 atoms): 31 to 1,487 s each on 16 vCPUs (AMD EPYC, Intel Xeon).", "r²SCAN+rVV10 single point on a slab in our DFT code, with a search for lower electronic states, 2 runs (108 to 117 atoms): 227 to 522 s each on 16 vCPUs (AMD EPYC).", "optB88-vdW single point on a slab in our DFT code, with a search for lower electronic states, 2 runs (108 to 117 atoms): 72 to 95 s each on 16 vCPUs (AMD EPYC, Intel Xeon).", "RPBE single point on a slab in our DFT code, with a search for lower electronic states, 2 runs (108 to 117 atoms): 122 to 663 s each on 16 vCPUs (Intel Xeon).", "searches for saddles and their ends with a learned potential, and not DFT (117 atoms): 25 s on one shared H100.", "rev-vdW-DF2 single point on a slab in our DFT code, with a search for lower electronic states (117 atoms): 255 s on 32 vCPUs (AMD EPYC).", "rev-vdW-DF2 force constants of an adsorbate by finite differences in our DFT code, 2 runs (117 atoms): 1,863 to 2,786 s each on 16 vCPUs (Intel Xeon)."]}